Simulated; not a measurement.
{"formula": "BaPdMoO6", "space_group": "P312", "property": "electric field gradients and quadrupole couplings", "method": {"name": "r²SCAN", "program": "dft", "known_error": "In our tests on 74 crystals, 83 quadrupole couplings of various elements lay typically 10% from the measured ones, and within 25% four times in five, though small ones can be far off."}, "notes": ["The gradients are for atoms at rest. Vzz is the tensor's principal value of largest size. A coupling is the size of eQVzz/h, for the isotope's tabulated quadrupole moment Q (Stone, IAEA, INDC(NDS)-0833, 2021).", "The remaining notes are on the crystal's structure and ground state.", "In our tests on compounds of Rh, Ir, Pd, Pt or Au with oxygen or a halogen, the gap in r²SCAN was typically 30 to 50% narrower than HSE06's, which may itself be too wide."], "values": {"sites": {"Ba": {"Vzz_1e21_V_per_m2": -8.98, "asymmetry": 0.0, "isotope": "137Ba", "quadrupole_coupling_size_MHz": 51.2, "highest_NQR_line_MHz": 25.6}, "Pd": {"Vzz_1e21_V_per_m2": null}, "Mo": {"Vzz_1e21_V_per_m2": 5.13, "asymmetry": 0.0, "isotope": "95Mo", "quadrupole_coupling_size_MHz": 2.73, "highest_NQR_line_MHz": 0.818}, "O": {"Vzz_1e21_V_per_m2": 8.96, "asymmetry": 0.29, "Vzz_axis": "towards a neighbouring Pd", "isotope": "17O", "quadrupole_coupling_size_MHz": 5.55, "highest_NQR_line_MHz": 1.64}}}, "structure": {"cell": {"a": 5.258, "c": 5.682}, "sites": [["Ba", "1a", 0, 0, 0], ["Pd", "1d", "1/3", "2/3", 0.5], ["Mo", "1f", "2/3", "1/3", 0.5], ["O", "6l", 0.3911, 0.0107, 0.3097]], "relaxed_in": "r²SCAN", "starting_structure": "a calculated one from the Alexandria database"}, "ground_state": {"method": "r²SCAN", "program": "dft", "energy_above_hull_meV_per_atom": 123, "magnetic_order": "none"}, "notes_on_the_results": {"notes": ["In 10²¹ V/m², Vzz comes out as +2.19 (asymmetry 0.00) at Pd. That isn't given as a value, since it's what is left of large parts that cancel, on which our codes have disagreed.", "By Löwdin's projections, O's p orbital along the axis of Vzz holds 1.48 electrons, and the two across it 1.68 each on average. These counts move charge from anions to cations, so they compare only between sites with like neighbours, and to about 0.03 electron. In our tests such counts followed large changes of a gradient, but not always those of about 10%."]}, "run_times": {"this_property": ["r²SCAN single point with electric field gradients (9 atoms, 7×7×7 k-mesh): 12 s on 4 vCPUs (AMD EPYC).", "r²SCAN single point (9 atoms, 7×7×7 k-mesh): 15 s on 4 vCPUs (AMD EPYC).", "Together these used 1.8 vCPU-minutes."]}}